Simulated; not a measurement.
{"formula": "Cu2SiSeS2", "space_group": "Imm2", "property": "point defect", "of": {"defect": "Cu vacancy"}, "method": {"name": "HSE06 supercell at one k-point, with the atoms held where r²SCAN left them after a search in PBEsol, and corrected for its size", "program": "VASP 6.6.1, with our DFT code for the band gap and the permittivities, and pydefect 0.10.1 for the correction", "known_error": "This sort of defect wasn't checked systematically, but donors' levels deeper than 0.1 eV were 0.3 eV from measured ones on average, and anion vacancies' 0.5 eV."}, "notes": ["Charges from +1 to −1 were calculated, in a supercell of 54 atoms whose images lie 11.1 Å apart. There, at one mean-value k-point, away from Γ, VASP relaxed six defect structures with PBEsol, and then, with r²SCAN, the best at each charge that the defect held. A relaxation stops, often at its first step in the second functional, once it is predicted to gain under 4 meV more in the first or 8 meV in the second, and that gain is counted. One that runs out of steps may have up to 50 meV left. The size correction (after Kumagai and Oba) uses a static permittivity of 9.8 to 12.5 by axis.", "A shallow level's depth isn't the hybrid's own, since the model takes its mass and permittivity from the study in r²SCAN.", "The remaining notes are on the crystal's structure and ground state.", "r²SCAN puts Cu's and Ag's filled d levels too high, so such a compound's gap is typically 0.6 to 1.1 eV too narrow, and can close."], "caution": "Some of these results are doubtful; see the notes after them.", "values": {"host_band_gap_eV": 1.26, "stable_charges": [0, -1], "transition_levels": [{"charges": "0/-1", "above_valence_band_eV": 0.06, "below_conduction_band_eV": 1.21, "kind": "shallow acceptor"}]}, "structure": {"cell": {"a": 3.745, "b": 11.056, "c": 5.371}, "sites": [["Cu", "4d", 0, 0.3252, 0], ["Si", "2a", 0, 0, 0.0602], ["Se", "2b", 0, 0.5, 0.2856], ["S", "4d", 0, 0.1631, 0.2632]], "relaxed_in": "r²SCAN", "starting_structure": "a calculated one, made by putting other elements into a structure from the Materials Project or the Crystallography Open Database and relaxing it with the learned potential PET-OMat"}, "ground_state": {"method": "r²SCAN", "program": "our DFT code", "energy_above_hull_meV_per_atom": 5, "magnetic_order": "none"}, "notes_on_the_results": {"notes": ["VASP then ran HSE06 on two of the defect's structures and on the perfect cell, with the atoms held. Those are the states that were stable in r²SCAN or might become so, and the hybrid hasn't tested any other charge. The valence-band top is the perfect cell's highest level, moved by r²SCAN's step from its k-point to the true top, and the gap of 1.3 eV is HSE06's by our DFT code.", "As the Fermi level rises through the gap, the defect's charge goes from 0 to −1. (0/−1) is shallow: no deeper state of its hole was found, and a hydrogen-like model with a calculated band mass of 0.49 free-electron masses binds it by roughly 0.058 eV. No positive state was found to be stable in the gap.", "Counting from the valence-band top, the study from r²SCAN's energies, in the same gap, has (0/−1) shallow, about 0.058 eV from the valence-band top by a hydrogen-like model.", "At a charge of −1, its 3 nearest S (at first 2.27 Å away) move about 0.05 Å inwards, and its nearest Se (at first 2.47 Å away) moves about 0.05 Å inwards.", "In HSE06 some of the charge is in a band at a charge of 0, so that state is left out.", "These further numbers aren't settled. A state at a charge of 0 isn't counted, since some of the charge is in a band. If it is counted, then by HSE06's own states, at 0 and −1, (0/−1) lies 0.02 eV above the valence-band top. The energy of so spread a hole depends on the cell. At its one k-point, the perfect crystal's highest filled level lies 0.27 eV below the valence-band top, and the hole gains up to 0.13 eV by exchange with itself.", "Another form of this crystal is 5 meV per atom lower, so this one may be unstable to a distortion that this supercell can't hold."]}, "run_times": {"this_property": ["Our DFT code, r²SCAN single point (6 atoms, 72 k-points): 6 s on 4 vCPUs (Intel Xeon 6975P-C).", "Our DFT code, HSE06 single point with band energies (6 atoms, 135 k-points, bands at 1 k-point): 36 s on 16 vCPUs (AMD EPYC).", "Our DFT code, r²SCAN single point with band energies (6 atoms, 243 k-points, bands at 4 k-points): 10 s on 4 vCPUs (AMD EPYC).", "Our DFT code, r²SCAN DFPT Γ-point phonons, permittivity and Born charges with their ground state (6 atoms, 320 k-points, further k-points of its own for the field's response): 2.4 min on 4 vCPUs (Intel Xeon 6975P-C).", "pydefect, finite-size charge corrections, 6 runs: 3 s each on 4 vCPUs (AMD EPYC), summing to 18 s.", "Its runs, timed or not, include those on the perfect crystal, and the semilocal search for the defect's structures."]}}